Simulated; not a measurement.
{"formula": "U2PuN3", "space_group": "Immm", "property": "Bader charges", "method": {"name": "r²SCAN, with Bader's analysis of the density", "program": "our DFT code", "known_error": "In our tests on over 100 crystals, our DFT code's and VASP's mean charges of an element differed by 0.01 e in the median, and by about 0.3 e at most, in perchlorates, where our DFT code's match a calculation with all the electrons."}, "notes": ["A Bader charge is not an oxidation state: in a salt it's usually smaller, and in an alloy it also counts how the atoms share the space.", "Our own script averages the atoms' charges, and gives any maximum of the density on a bond between two like atoms of a non-metal or metalloid to those atoms.", "Electrons between the atoms, as in an electride, count as an atom's unless the density has a maximum there.", "The values leave out spin–orbit coupling.", "The remaining notes are on the crystal's structure and ground state.", "A partly filled 5f shell has several states in r²SCAN, and a calculation can end in one that is up to 0.1 eV per atom above the lowest, with another gap and another ranking of the magnetic orders. In our tests, r²SCAN's volumes for metals with moments on uranium, plutonium or americium ran from 6% too small to 15% too large. In our tests against measurement, r²SCAN bound U₂N₃ too strongly, by 0.12 to 0.15 eV per atom, though it had UN's formation energy right.", "The ground state's moments on uranium and plutonium are the spins alone, without the orbital moments that spin–orbit coupling brings. The real moments on uranium and plutonium, and their order, may be quite different, and in many such metals they vanish.", "r²SCAN can give a metal moments that are too large, or that the real one lacks, and can choose the wrong order."], "caution": "The crystal's structure or ground state is in some doubt; see the notes after the results.", "structure": {"cell": {"a": 3.437, "b": 4.928, "c": 10.534}, "sites": [["U", "4i", 0, 0, 0.3338], ["Pu", "2a", 0, 0, 0], ["N", "2d", 0.5, 0, 0.5], ["N", "4j", 0.5, 0, 0.1744]], "relaxed_in": "r²SCAN", "starting_structure": "a calculated one from the Alexandria database"}, "values": {"mean_charges_e": {"U": 1.84, "Pu": 1.52, "N": -1.73}, "mean_basin_volumes_Å3": {"U": 17.8, "Pu": 18.0, "N": 11.9}}, "ground_state": {"method": "r²SCAN", "program": "our DFT code", "energy_above_hull_meV_per_atom": 10, "magnetic_order": "antiferromagnetic"}, "notes_on_the_results": {"notes": ["The remaining notes are on the crystal's structure and ground state.", "In its magnetic order, a distortion strains the crystal by up to 1.5% and shifts atoms by up to 0.02 Å, which is averaged out in the structure that is given.", "DFT can miss strong correlation in the 5f bands of uranium and plutonium, so the real states at the Fermi level may be quite different.", "Spin–orbit coupling takes the ground state's density of states at the Fermi level from 0.63 to 0.88 per eV per atom. So large a change may come from a sharp peak, and is then unreliable."]}, "run_times": {"this_property": ["Our DFT code, r²SCAN single point with Bader charges (12 atoms, 525 k-points, spin-polarised): 53 s on 16 vCPUs (AMD EPYC)."]}}